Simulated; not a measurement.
{"formula": "Ba3Sn4P6", "space_group": "P2_1/m", "property": "spin–orbit splittings at the band edges", "method": {"name": "r²SCAN with spin–orbit coupling", "program": "dft", "known_error": "In our tests on 11 semiconductors with no atom heavier than tellurium, r²SCAN's split-off energies were typically 5% under the measured ones (in Carrier and Wei, arXiv:cond-mat/0403409), while its gaps are usually too narrow, and its spin splittings have had only one test against measurement (Sakano et al., arXiv:1205.3005)."}, "notes": ["The bands, and so the gap, were made self-consistent with spin–orbit coupling, with no atom moved.", "The crystal has an inversion, which with time reversal keeps every level twofold, so no band's spins are split.", "Coordinates of k are in the reciprocal axes of the conventional cell."], "caution": "The crystal's structure or ground state is in some doubt; see the notes after the results.", "structure": {"cell": {"a": 8.088, "b": 7.69, "c": 12.214, "beta": 99.76}, "sites": [["Ba", "2e", -0.0014, 0.25, 0.4756], ["Ba", "2e", 0.0935, 0.25, 0.8611], ["Ba", "2e", 0.5845, 0.25, 0.849], ["Sn", "2e", 0.1618, 0.25, 0.186], ["Sn", "2e", 0.6833, 0.25, 0.1882], ["Sn", "4f", 0.4739, 0.0655, 0.3947], ["P", "2e", 0.3945, 0.25, 0.069], ["P", "2e", 0.8865, 0.25, 0.0551], ["P", "4f", 0.1822, 0.5183, 0.3087], ["P", "4f", 0.2754, 0.0176, 0.6885]], "relaxed_in": "r²SCAN+rVV10", "starting_structure": "a guess, made by putting other elements into another crystal's structure, and relaxing or resizing it with learned potentials"}, "values": {"r²SCAN_gap_without_the_coupling_eV": 0.92, "r²SCAN_gap_with_the_coupling_eV": 0.92, "valence_top_at": "zone-boundary point k = (0, 0, 0.5)", "conduction_bottom_at": "near k = (0, 0, 0.33)", "valence_spin_splitting_meV": 0, "valence_spin_splitting_coefficient_α_eV_Å": 0, "conduction_spin_splitting_meV": 0, "conduction_spin_splitting_coefficient_α_eV_Å": 0}, "ground_state": {"method": "r²SCAN+rVV10", "program": "dft", "energy_above_hull_meV_per_atom": 28, "magnetic_order": "none"}, "notes_on_the_results": {"notes": ["Without the coupling, neither edge is a threefold level that lies clear of the other bands, so no split-off energy is given.", "The remaining notes are on the crystal's structure and ground state.", "At its size, the gap in r²SCAN+rVV10 is typically 20 to 40% too narrow, by our tests, and can be under half the real one."]}, "run_times": {"this_property": ["r²SCAN single point (26 atoms, 12 k-points): 17 s on 4 vCPUs (AMD EPYC).", "r²SCAN single point (26 atoms, 60 k-points): 16 s on 16 vCPUs (AMD EPYC).", "r²SCAN single point with band energies, 2 runs (26 atoms, 12 k-points): 11 s (bands at 10 k-points) and 25 s (bands at 45 k-points) on 16 vCPUs (AMD EPYC).", "r²SCAN single point with band energies (26 atoms, 12 k-points, bands at 6 k-points): 25 s on 4 vCPUs (AMD EPYC).", "r²SCAN+SOC single point with band energies (26 atoms, 12 k-points, with a search for the band edges over many further k-points): 34 s on 16 vCPUs (AMD EPYC).", "Together these used 26 vCPU-minutes."]}}